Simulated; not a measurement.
{"material": "amorphous SiO₂/largely crystalline HfO₂ with an oxide layer of 50% Ce and 50% Y", "family": "dipole layers between amorphous silica and largely crystalline hafnia", "design": {"dopant": "Y", "codopant": "Ce", "share": 50}, "added_cations_1e14_per_cm2": {"Ce": 3.63, "Y": 3.63}, "method": "Learned potentials made this structure. NEP89 quenched the two films, and PET-MAD relaxed them, and then, with every mass set to 25 u, melted the middle of the stack at 5000 K, held it at 3200 K for 4.5 ps, cooled it to 1400 K in 9 ps and then to 100 K, and relaxed it. r²SCAN at 500 eV (PAW, Γ point, dipole correction) then relaxed it for up to 12 steps, towards 0.12 eV/Å. Atoms tagged 0 stayed where the potentials put them, and those tagged 2 moved as one body. The undoped stacks' and crystalline oxides' values were calculated beforehand in the DFT code, with the same PAW files. A threshold shift is the vacuum step of a blank, which is the same stack with a layer of HfO₂, less this stack's.", "check_against_measurements": "This method missed its check: for six elements, differences between mean shifts were 0.32 V off, where 0.25 was allowed and predicting no change gives 0.44. That supports a large change's direction, and not its size. The other quantities are unchecked. No measured shift was compared for Ce. Measured with Y alone, in other stacks: −0.14 V for 0.1 nm of its oxide, and −0.22 V for 0.7 nm (Zheng et al., IEEE Transactions on Electron Devices, 2022).", "limits": "There is no silicon channel, gate metal or fixed charge, and the layer was put at the interface by hand. The potentials have no explicit long-range electrostatics. PET-MAD's energies favour large dipoles more than r²SCAN's do, so it probably exaggerates differences between layers. The slab's free faces can set its gap. The melt's height is fixed by an assumed volume for each oxide, which the added thickness mostly repeats.", "note": "This is one small glass. Its step scatters from glass to glass by 0.6 to 1.2 V, depending on the layer, so only the mean of many is a prediction. A state's shares are as the DFT code divides it among the atoms, and another division would give other shares.", "zero_of_the_shifts": "The blank only adds HfO₂ to HfO₂, which should shift nothing, yet its vacuum step lies 0.26 ± 0.05 V from that of the stack with no layer, for an unknown cause. So the zero of these shifts is unsure by about that much, and those from the blank were mostly more negative than the measured ones.", "threshold_shift_of_all_cells_V": {"mean": -0.413, "standard_error": 0.062, "cells": 125, "mean_from_the_stack_with_no_layer": -0.145}, "r2SCAN": {"vacuum_step_hafnia_less_silica_eV": -1.151, "slab_gap_eV": 1.099, "highest_filled_state_shares": {"Si": 0.0, "O": 0.93, "Hf": 0.0, "Ce": 0.0, "Y": 0.06}, "lowest_empty_state_shares": {"Si": 0.0, "O": 0.04, "Hf": 0.0, "Ce": 0.96, "Y": 0.0}, "threshold_shift_V": -0.715, "largest_force_left_eV_per_angstrom": 0.112, "dopants": {"Ce": {"effective_coordination_number": 4.97, "oxygen_bond_angstrom": 2.23, "share_of_its_oxygens_on_Si": 0.65, "share_of_its_oxygens_on_Hf": 0.39}, "Y": {"effective_coordination_number": 5.15, "oxygen_bond_angstrom": 2.268, "share_of_its_oxygens_on_Si": 0.55, "share_of_its_oxygens_on_Hf": 0.4}}, "Si_O_Si_bridges": 36, "oxygens_on_one_Si": 24, "O_O_bonds": 0}, "structure_from_the_learned_potentials": {"cell_angstrom": [10.5, 10.5, 29.0], "elements": "Si O O O O Si O Si O O O O O O O O Si O O O O Si Si O Si Si Si Si O O O O O O O O O Si O O O Si Si O O O Si O Si Si Si Si O O Si O O O O O O O Si Si O O Si Si O Si O O O O O O O Hf O O O O O O Hf Hf Hf Hf Hf Hf Hf O O Hf Hf Hf Hf Hf Hf Hf Hf Hf Hf O O O O O Hf O O O Hf O O Hf O O O O O O O O O O O O O Hf O O Hf O O O O O Hf O O O O O O O O O O Ce Y Y Ce Y O O Ce O O Y O O O O Ce O", "tags": "0000011001100101111111111000100010000001101111100111010010010100111111102211121211121211122221211111122122122111212211122212221222112222111221121111111111111111111111", "positions_angstrom": [[9.438, 1.567, 7.148], [3.667, 6.087, 7.307], [10.252, 8.343, 5.527], [7.912, 2.169, 7.301], [0.241, 3.894, 8.429], [0.434, 7.606, 11.923], [4.318, 8.343, 13.742], [0.986, 3.529, 7.056], [6.335, 0.138, 7.062], [7.248, 5.856, 10.96], [1.789, 0.022, 12.447], [3.45, 8.221, 8.83], [4.907, 9.695, 5.17], [1.886, 8.154, 11.404], [9.073, 8.654, 8.027], [4.827, 1.633, 16.552], [6.576, 0.072, 14.232], [8.246, 1.557, 10.313], [9.936, 4.695, 10.871], [8.845, 5.743, 19.479], [10.36, 8.61, 13.102], [6.378, 7.033, 10.346], [6.745, 5.679, 15.045], [9.593, 8.285, 16.097], [9.568, 4.692, 9.298], [6.342, 1.71, 7.417], [2.511, 9.424, 8.24], [1.383, 8.343, 5.731], [2.122, 9.275, 14.967], [2.467, 2.821, 7.178], [5.47, 8.047, 7.111], [5.261, 2.635, 6.601], [5.936, 9.723, 15.481], [9.355, 0.16, 6.367], [1.267, 4.969, 6.381], [10.402, 2.577, 6.292], [9.43, 6.233, 8.767], [3.481, 10.419, 5.582], [10.253, 1.352, 8.542], [2.106, 10.156, 9.659], [5.418, 6.443, 9.189], [2.72, 5.62, 6.061], [5.583, 7.35, 19.24], [8.118, 3.919, 9.229], [6.068, 2.123, 8.985], [5.448, 7.64, 11.481], [3.485, 2.082, 15.767], [7.583, 8.795, 5.782], [6.082, 9.27, 6.247], [5.069, 8.874, 12.424], [2.468, 9.652, 11.202], [9.01, 7.688, 9.328], [2.229, 6.995, 5.297], [9.878, 10.207, 10.667], [9.071, 9.065, 6.438], [2.196, 9.582, 5.012], [0.211, 0.878, 18.229], [1.453, 8.596, 7.337], [3.56, 4.339, 5.394], [7.476, 8.047, 9.754], [3.37, 10.364, 7.222], [9.911, 7.664, 10.68], [4.518, 7.212, 8.12], [3.714, 2.834, 6.081], [9.539, 3.691, 13.742], [0.099, 2.02, 11.294], [1.937, 0.137, 14.11], [7.203, 2.766, 9.975], [2.164, 1.93, 16.651], [9.838, 1.234, 10.1], [4.051, 9.79, 11.514], [3.457, 1.497, 5.151], [0.274, 9.811, 21.962], [3.779, 2.037, 22.17], [5.899, 1.462, 13.921], [3.713, 1.826, 19.03], [5.395, 6.316, 15.73], [7.277, 0.564, 23.55], [2.613, 4.36, 18.052], [7.273, 9.81, 21.963], [2.078, 8.72, 20.319], [5.822, 5.974, 20.063], [2.025, 3.509, 20.345], [5.525, 6.971, 23.981], [7.286, 4.507, 19.913], [3.777, 0.563, 23.549], [9.071, 2.061, 18.718], [5.521, 2.21, 18.314], [0.254, 10.002, 19.845], [2.025, 8.402, 22.446], [9.026, 3.155, 22.466], [9.024, 4.529, 23.935], [2.027, 1.714, 23.986], [9.364, 4.049, 15.701], [5.526, 8.401, 22.446], [7.428, 9.851, 19.687], [1.778, 2.262, 18.573], [3.828, 5.152, 16.642], [2.171, 7.57, 18.629], [3.79, 4.689, 19.773], [3.714, 10.331, 19.824], [7.275, 5.821, 23.56], [3.775, 5.822, 23.56], [2.263, 6.057, 20.084], [9.025, 6.97, 23.981], [5.524, 9.776, 23.913], [0.439, 0.69, 14.468], [2.023, 4.529, 23.935], [5.527, 3.153, 22.467], [3.446, 9.31, 18.109], [5.488, 3.386, 20.346], [5.749, 0.525, 19.524], [0.275, 5.82, 23.559], [7.746, 6.442, 14.004], [3.774, 4.561, 21.981], [0.276, 0.564, 23.549], [8.994, 0.653, 20.217], [5.055, 4.259, 17.996], [4.246, 6.826, 18.414], [0.274, 4.562, 21.979], [5.525, 4.529, 23.934], [7.276, 4.563, 21.98], [1.874, 0.732, 20.062], [0.276, 2.039, 22.17], [9.028, 9.774, 23.914], [2.024, 6.97, 23.979], [0.201, 5.408, 15.808], [3.776, 7.285, 22.164], [0.275, 7.284, 22.162], [9.026, 8.4, 22.446], [0.638, 6.244, 12.791], [8.993, 3.378, 20.408], [2.027, 3.153, 22.466], [9.027, 1.713, 23.988], [7.275, 7.284, 22.163], [7.278, 2.039, 22.171], [8.056, 0.174, 17.947], [6.584, 3.259, 11.392], [0.414, 4.928, 19.837], [5.528, 1.714, 23.988], [2.027, 9.776, 23.914], [7.359, 3.087, 18.447], [5.33, 8.594, 20.284], [3.771, 9.81, 21.961], [6.314, 4.441, 14.039], [2.65, 6.906, 16.383], [6.427, 9.666, 12.841], [6.866, 7.986, 18.448], [3.162, 1.186, 14.407], [9.622, 0.15, 12.701], [0.717, 7.309, 14.938], [9.597, 0.093, 16.288], [9.179, 7.32, 17.946], [4.894, 3.082, 13.004], [9.059, 8.581, 20.171], [0.099, 3.488, 18.482], [4.237, 8.577, 15.867], [3.726, 3.649, 15.288], [8.207, 0.179, 14.459], [0.94, 3.903, 12.295], [7.756, 5.149, 16.243], [0.533, 6.322, 18.36], [9.21, 2.283, 16.571], [0.512, 8.794, 18.247], [8.077, 4.856, 12.498], [2.962, 3.593, 12.331]]}, "structure_after_r2SCAN": {"cell_angstrom": [10.5, 10.5, 29.0], "elements": "Si O O O O Si O Si O O O O O O O O Si O O O O Si Si O Si Si Si Si O O O O O O O O O Si O O O Si Si O O O Si O Si Si Si Si O O Si O O O O O O O Si Si O O Si Si O Si O O O O O O O Hf O O O O O O Hf Hf Hf Hf Hf Hf Hf O O Hf Hf Hf Hf Hf Hf Hf Hf Hf Hf O O O O O Hf O O O Hf O O Hf O O O O O O O O O O O O O Hf O O Hf O O O O O Hf O O O O O O O O O O Ce Y Y Ce Y O O Ce O O Y O O O O Ce O", "tags": "0000011001100101111111111000100010000001101111100111010010010100111111102211121211121211122221211111122122122111212211122212221222112222111221121111111111111111111111", "positions_angstrom": [[9.438, 1.567, 7.148], [3.667, 6.087, 7.307], [10.252, 8.343, 5.527], [7.912, 2.169, 7.301], [0.241, 3.894, 8.429], [0.562, 7.59, 11.847], [4.328, 8.423, 13.689], [0.986, 3.529, 7.056], [6.335, 0.138, 7.062], [7.339, 5.799, 10.858], [1.973, -0.023, 12.389], [3.45, 8.221, 8.83], [4.907, 9.695, 5.17], [2.009, 8.127, 11.313], [9.073, 8.654, 8.027], [4.935, 1.625, 16.446], [6.737, 0.038, 14.176], [8.267, 1.573, 10.326], [9.979, 4.656, 10.86], [8.908, 5.736, 19.315], [10.527, 8.586, 13.048], [6.431, 6.992, 10.351], [6.91, 5.657, 14.984], [9.756, 8.123, 15.938], [9.577, 4.692, 9.294], [6.342, 1.71, 7.417], [2.511, 9.424, 8.24], [1.383, 8.343, 5.731], [2.164, 9.324, 14.982], [2.467, 2.821, 7.178], [5.47, 8.047, 7.111], [5.261, 2.635, 6.601], [6.06, 9.723, 15.425], [9.355, 0.16, 6.367], [1.267, 4.969, 6.381], [10.402, 2.577, 6.292], [9.43, 6.233, 8.767], [3.481, 10.419, 5.582], [10.253, 1.352, 8.542], [2.146, 10.182, 9.646], [5.429, 6.468, 9.199], [2.72, 5.62, 6.061], [5.649, 7.309, 19.129], [8.142, 3.901, 9.213], [6.073, 2.107, 8.985], [5.543, 7.516, 11.566], [3.597, 2.069, 15.669], [7.583, 8.795, 5.782], [6.082, 9.27, 6.247], [5.164, 8.842, 12.377], [2.607, 9.62, 11.131], [9.037, 7.693, 9.33], [2.229, 6.995, 5.297], [9.861, 10.187, 10.635], [9.071, 9.065, 6.438], [2.196, 9.582, 5.012], [0.372, 0.889, 18.136], [1.453, 8.596, 7.337], [3.56, 4.339, 5.394], [7.516, 8.054, 9.808], [3.37, 10.364, 7.222], [10.012, 7.664, 10.633], [4.518, 7.212, 8.12], [3.714, 2.834, 6.081], [9.56, 3.589, 13.669], [0.15, 1.968, 11.289], [2.079, 0.135, 14.03], [7.214, 2.76, 9.952], [2.267, 1.897, 16.527], [9.844, 1.225, 10.094], [4.207, 9.72, 11.369], [3.457, 1.497, 5.151], [0.368, 9.797, 21.801], [3.873, 2.023, 22.009], [6.151, 1.467, 13.848], [3.818, 1.77, 18.908], [5.573, 6.311, 15.688], [7.371, 0.551, 23.389], [2.764, 4.328, 17.914], [7.367, 9.797, 21.802], [2.162, 8.701, 20.142], [5.91, 5.95, 19.969], [2.098, 3.513, 20.182], [5.619, 6.958, 23.82], [7.381, 4.472, 19.753], [3.871, 0.549, 23.388], [9.205, 2.035, 18.539], [5.607, 2.219, 18.203], [0.359, 9.996, 19.703], [2.119, 8.388, 22.285], [9.12, 3.141, 22.305], [9.118, 4.515, 23.774], [2.121, 1.701, 23.825], [9.584, 3.934, 15.619], [5.62, 8.388, 22.285], [7.549, 9.823, 19.538], [1.912, 2.264, 18.465], [3.969, 5.146, 16.518], [2.215, 7.535, 18.459], [3.887, 4.742, 19.644], [3.817, 10.299, 19.684], [7.369, 5.808, 23.399], [3.869, 5.808, 23.399], [2.283, 6.046, 19.923], [9.119, 6.957, 23.82], [5.618, 9.762, 23.752], [0.602, 0.768, 14.34], [2.117, 4.515, 23.774], [5.621, 3.14, 22.306], [3.553, 9.285, 17.952], [5.582, 3.362, 20.18], [5.891, 0.484, 19.308], [0.369, 5.807, 23.398], [7.808, 6.433, 13.864], [3.868, 4.548, 21.82], [0.37, 0.551, 23.388], [9.074, 0.652, 20.062], [5.206, 4.283, 17.871], [4.292, 6.766, 18.349], [0.368, 4.549, 21.818], [5.619, 4.516, 23.773], [7.37, 4.55, 21.819], [1.988, 0.707, 19.954], [0.37, 2.026, 22.009], [9.122, 9.76, 23.753], [2.118, 6.957, 23.818], [0.584, 5.128, 15.456], [3.87, 7.271, 22.003], [0.369, 7.271, 22.001], [9.12, 8.387, 22.285], [0.8, 6.216, 12.681], [9.115, 3.378, 20.228], [2.122, 3.14, 22.305], [9.121, 1.7, 23.827], [7.369, 7.271, 22.002], [7.372, 2.026, 22.01], [8.365, -0.132, 17.793], [6.581, 3.269, 11.354], [0.457, 4.918, 19.665], [5.622, 1.7, 23.827], [2.121, 9.762, 23.753], [7.476, 3.015, 18.29], [5.392, 8.574, 20.136], [3.865, 9.796, 21.8], [6.429, 4.397, 14.038], [2.785, 6.912, 16.278], [6.522, 9.63, 12.796], [6.911, 7.92, 18.305], [3.348, 1.144, 14.316], [9.732, 0.115, 12.68], [0.905, 7.17, 14.831], [9.964, -0.058, 16.23], [9.203, 7.37, 17.824], [4.97, 3.043, 12.975], [9.171, 8.544, 20.035], [0.189, 3.497, 18.268], [4.332, 8.631, 15.814], [3.844, 3.629, 15.185], [8.376, 0.044, 14.412], [1.026, 3.874, 12.29], [8.031, 5.171, 16.121], [0.582, 6.306, 18.143], [9.343, 2.132, 16.425], [0.598, 8.835, 18.046], [8.124, 4.782, 12.428], [3.031, 3.522, 12.312]]}, "run_times": ["melt and quench of 2 cells with the learned potential PET-MAD, 64 runs (166 atoms): 2,122 to 6,489 s each on 4 vCPUs (AMD EPYC, Intel Xeon).", "r²SCAN relaxation, 128 runs (166 atoms): 437 to 18,633 s each on 16 vCPUs (AMD EPYC, Intel Xeon).", "HSE06 single point, 4 runs (166 atoms): 492 to 839 s each on 16 vCPUs (AMD EPYC)."]}